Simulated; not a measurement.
{"formula": "Nb3TeAt7", "space_group": "P3m1", "property": "electric field gradients and quadrupole couplings", "method": {"name": "r²SCAN+rVV10", "program": "dft", "known_error": "In our tests on 74 crystals, 83 quadrupole couplings of various elements lay typically 10% from the measured ones, and within 25% four times in five, though small ones can be far off."}, "notes": ["The gradients are for atoms at rest. Vzz is the tensor's principal value of largest size. A coupling is the size of eQVzz/h, for the isotope's tabulated quadrupole moment Q (Stone, IAEA, INDC(NDS)-0833, 2021). A site's number counts its element's sites in the structure's order.", "Spin–orbit coupling is left out, which can move the gradients at and beside Te and At. In our tests it moved some heavy elements' by next to nothing, and Bi's in Bi₂Se₃ by over half.", "We haven't compared a gradient at At1, At2 and At3 with measurement, so the known error doesn't cover it.", "The remaining notes are on the crystal's structure and ground state.", "Nearly all the compounds of At from which the hull is built are copies of like elements' compounds, so a missing competing phase is likelier than usual.", "Spin–orbit coupling, left out unless a result names it, is strong in At. In our r²SCAN tests it raised four astatides' formation energies by 0.2 eV per At atom, lowered KAtF₄'s by as much, and narrowed the astatides' gaps by up to 0.9 eV.", "With spin–orbit coupling a gap in r²SCAN+rVV10 is usually too narrow, so it needn't be nearer the real one than the gap without."], "caution": "Some of these results are doubtful; see the notes after them.", "structure": {"cell": {"a": 7.861, "c": 7.071}, "sites": [["Nb", "3d", 0.1291, 0.8709, 0], ["Te", "1a", 0, 0, 0.2921], ["At", "1b", "1/3", "2/3", 0.7848], ["At", "3d", 0.502, 0.498, 0.2274], ["At", "3d", 0.8301, 0.1699, 0.7294]], "relaxed_in": "r²SCAN+rVV10", "starting_structure": "a guess, made by putting other elements into another crystal's structure, with its cell estimated from like compounds, by learned potentials and a fit to DFT's volumes"}, "values": {"sites": {"Nb": {"Vzz_1e21_V_per_m2": -9.21, "asymmetry": 0.01, "Vzz_axis": "at 18° to its shortest bond (to Te)", "isotope": "93Nb", "quadrupole_coupling_size_MHz": 71.3, "highest_NQR_line_MHz": 11.9}, "Te": {"Vzz_1e21_V_per_m2": -4.16, "asymmetry": 0.0}, "At1": {"Vzz_1e21_V_per_m2": -34.0, "asymmetry": 0.0}, "At2": {"Vzz_1e21_V_per_m2": -64.7, "asymmetry": 0.79}, "At3": {"Vzz_1e21_V_per_m2": -36.5, "asymmetry": 0.88}}}, "ground_state": {"method": "r²SCAN+rVV10", "program": "dft", "energy_above_hull_meV_per_atom": 0, "magnetic_order": "none"}, "notes_on_the_results": {"notes": ["Among the atoms of Nb, Vzz lies along 3 different directions.", "By Löwdin's projections, Nb's d orbitals hold 4.25 electrons, and dxy + dx²−y² − (dxz + dyz)/2 − dz² is −0.49, with z along the axis of Vzz. These counts move charge from anions to cations, so they compare only between sites with like neighbours, and to about 0.03 electron. A positive imbalance makes Vzz more positive, but uneven p orbitals, which aren't counted, often outweigh it.", "Where the asymmetry is near 1, Vzz's sign and axis say little.", "The remaining notes are on the crystal's structure and ground state.", "In r²SCAN+rVV10, a gap as narrow as this crystal's is often half the real one, or less.", "Spin–orbit coupling takes the ground state's density of states at the Fermi level from 0.00 to 0.07 per eV per atom."]}, "run_times": {"this_property": ["r²SCAN+rVV10 single point with electric field gradients (11 atoms, 150 k-points): 82 s on 4 vCPUs (Intel Xeon).", "r²SCAN+rVV10 single point (11 atoms, 150 k-points): 1.7 min on 4 vCPUs (Intel Xeon).", "Together these used 12 vCPU-minutes."]}}